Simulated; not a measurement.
{"formula": "C12H16N4O6S", "space_group": "P2_1", "property": "orbital make-up of the electronic states", "method": {"name": "r²SCAN+rVV10, with Löwdin's projections of the states", "program": "our DFT code", "known_error": "In our tests on 61 crystals, our DFT code and VASP agreed within 0.05 eV on a centre and 1 point on a share nine times in ten, but another choice of orbitals often changes a share by 10 to 60% of itself, and typically moves a centre by 0.1 eV, or by 0.3 for an early metal's d and 0.7 for a metal's p."}, "notes": ["Our DFT code projects the states on free atoms' orbitals, made orthogonal by Löwdin's method, and our own script averages over energy, so counts and shares are approximate.", "A shell's centre is the mean energy of the middle 80% of its filled states, over all its element's atoms, and its marks are the means around their 10% and 90% points. Its count includes its share of the bonds, so a formally empty shell has one too.", "Energies are from the valence-band top, and states are counted down to −12 eV. A shell may have gaps between its marks, so its centre is a mean and needn't be a level. Weight in a distant band can pull a mark far out, and the centre too.", "The shares of the highest filled and the lowest empty state are means over any states that are degenerate with them. Those within 0.3 eV can differ, since a flatter band nearby can outweigh that state.", "The rest of the states lies in shells that aren't named, such as most elements' outer s, or in no orbital, as between the atoms.", "The remaining notes are on the crystal's structure and ground state.", "In a crystal of molecules, the gap in r²SCAN+rVV10 was typically 35 to 45% narrower than by G₀W₀ in our tests."], "caution": "Some of these results are doubtful; see the notes after them.", "structure": {"cell": {"a": 4.865, "b": 21.516, "c": 6.654, "beta": 103.14}, "sites": [["C", "2a", 0.0121, 0, 0.3436], ["C", "2a", 0.0118, 0.2262, 0.1189], ["C", "2a", 0.0171, 0.5673, 0.7355], ["C", "2a", 0.0638, 0.3352, 0.0642], ["C", "2a", 0.0649, 0.7544, 0.6916], ["C", "2a", 0.2669, 0.3738, 0.8265], ["C", "2a", 0.2548, 0.5625, 0.122], ["C", "2a", 0.2911, 0.2619, 0.8708], ["C", "2a", 0.298, 0.4818, 0.6818], ["C", "2a", 0.2913, 0.5659, 0.9028], ["C", "2a", 0.3617, 0.3164, 0.7729], ["C", "2a", 0.495, 0.3825, 0.5788], ["H", "2a", 0.1111, 0.2512, 0.4422], ["H", "2a", 0.1495, 0.1263, 0.476], ["H", "2a", 0.0776, 0.0054, 0.6465], ["H", "2a", 0.1029, 0.9724, 0.2369], ["H", "2a", 0.142, 0.4733, 0.0996], ["H", "2a", 0.1632, 0.0802, 0.2009], ["H", "2a", 0.1672, 0.1895, 0.1629], ["H", "2a", 0.1731, 0.7083, 0.9914], ["H", "2a", 0.1512, 0.6048, 0.1586], ["H", "2a", 0.2528, 0.7337, 0.6569], ["H", "2a", 0.3785, 0.4977, 0.5492], ["H", "2a", 0.4197, 0.6069, 0.8873], ["H", "2a", 0.3537, 0.6408, 0.5122], ["H", "2a", 0.4627, 0.5589, 0.2276], ["H", "2a", 0.4132, 0.9064, 0.5328], ["H", "2a", 0.4814, 0.1817, 0.6214], ["O", "2a", 0.0411, 0.6087, 0.5745], ["O", "2a", 0.0783, 0.5121, 0.1503], ["O", "2a", 0.1797, 0.9919, 0.5421], ["O", "2a", 0.3457, 0.207, 0.8395], ["O", "2a", 0.4417, 0.5103, 0.8672], ["O", "2a", 0.4669, 0.161, 0.4885], ["N", "2a", 0.1275, 0.386, 0.9756], ["N", "2a", 0.1356, 0.2762, 0.0184], ["N", "2a", 0.3522, 0.4159, 0.6987], ["N", "2a", 0.507, 0.3228, 0.619], ["S", "2a", 0.1343, 0.8364, 0.7494]], "relaxed_in": "r²SCAN+rVV10", "starting_structure": "a measured one from the Crystallography Open Database"}, "values": {"filled_shells": {"C 2p": {"electrons_per_atom": 2.5, "centre_eV": -5.84, "lower_mark_eV": -9.6, "upper_mark_eV": -1.9}, "H 1s": {"electrons_per_atom": 0.6, "centre_eV": -6.01, "lower_mark_eV": -9.8, "upper_mark_eV": -2.2}, "O 2p": {"electrons_per_atom": 4.7, "centre_eV": -4.03, "lower_mark_eV": -8.4, "upper_mark_eV": -1.2}, "N 2p": {"electrons_per_atom": 3.3, "centre_eV": -4.79, "lower_mark_eV": -10.0, "upper_mark_eV": -1.4}, "S 3p": {"electrons_per_atom": 3.9, "centre_eV": -3.07, "lower_mark_eV": -6.7, "upper_mark_eV": -0.3}}, "shares_within_0.3_eV_of_the_valence_band_top_percent": {"C 2p": 42, "S 3p": 31, "N 2p": 17, "O 2p": 8, "H 1s": 2, "the rest": 1}, "shares_within_0.3_eV_of_the_conduction_band_bottom_percent": {"C 2p": 59, "N 2p": 22, "O 2p": 6, "S 3p": 5, "H 1s": 2, "the rest": 7}, "shares_of_the_highest_filled_state_percent": {"C 2p": 41, "S 3p": 33, "N 2p": 17, "O 2p": 7, "H 1s": 2, "the rest": 1}, "shares_of_the_lowest_empty_state_percent": {"C 2p": 61, "N 2p": 21, "S 3p": 6, "O 2p": 3, "H 1s": 1, "the rest": 7}}, "ground_state": {"method": "r²SCAN+rVV10", "program": "our DFT code", "energy_above_hull_meV_per_atom": 217, "magnetic_order": "none"}, "notes_on_the_results": {"notes": ["What a shell has below the lowest energy that is counted, as in the 2s bands of N, O and F, is left out, so its count can be short. That limit may run through a band here, so the marks and centres of N 2p may depend on it.", "The remaining notes are on the crystal's structure and ground state.", "Its volume ends 7% smaller than in the measured structure from which it began. The calculation leaves out thermal and zero-point expansion."]}, "run_times": {"this_property": ["Our DFT code, r²SCAN+rVV10 single point with density of states (78 atoms, 72 k-points, 324-point k-mesh for the density of states): 8.2 min on 16 vCPUs (Intel Xeon)."]}}